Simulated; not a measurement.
{"formula": "CsPb(CO3)F", "space_group": "P-6m2", "property": "second-order optical susceptibility", "method": {"name": "r²SCAN perturbation theory to third order, for the electrons at low frequency with the ions held", "program": "The DFT code, with our own scripts for the figures over directions", "known_error": "In our tests on 17 crystals with gaps over 1.5 eV in r²SCAN, a main entry was typically 15% from the one measured with infrared light and at worst 3 times it, in NaNO₂, and small entries were far rougher."}, "notes": ["The response has local fields but no excitons, and keeps r²SCAN's own gap, which is about 4.0 eV on its k-mesh, though a mesh can miss the band edges.", "d is half of χ⁽²⁾, in Voigt's notation with x along a and z along c. Symmetry, and Kleinman's at low frequency, gives the entries that aren't listed, and all change sign in the inverted crystal.", "A powder's d is Kurtz and Perry's root mean square over orientations, which ignores phase matching. The largest d is a size, without its sign.", "Miller's ratio is the powder's d over the cube of the mean linear susceptibility.", "A direction in square brackets is a lattice vector's.", "The tests that give the known error had no compound of Pb.", "The values leave out spin–orbit coupling.", "The remaining notes are on the crystal's structure and ground state.", "The gap in r²SCAN is typically 20 to 30% too narrow, by our tests.", "With spin–orbit coupling a gap in r²SCAN is usually too narrow, so it needn't be nearer the real one than the gap without."], "caution": "Some of these results are doubtful; see the notes after them.", "structure": {"cell": {"a": 5.414, "c": 4.985}, "sites": [["Cs", "1a", 0, 0, 0], ["Pb", "1d", "1/3", "2/3", 0.5], ["C", "1f", "2/3", "1/3", 0.5], ["O", "3k", 0.8041, 0.1959, 0.5], ["F", "1c", "1/3", "2/3", 0]], "relaxed_in": "r²SCAN", "starting_structure": "a measured one from the Crystallography Open Database"}, "values": {"powder_d_pm_per_V": 5.56, "largest_d_with_pump_and_harmonic_polarised_alike_pm_per_V": 8.06, "light_polarised_for_that_d": "along [1 −1 0]", "d_pm_per_V": {"d22": 8.06}, "refractive_indices_for_light_polarised": {"across c": 1.822, "along c": 1.684}, "miller_ratio_pm_per_V": 0.554}, "ground_state": {"method": "r²SCAN", "program": "dft", "energy_above_hull_meV_per_atom": 0, "magnetic_order": "none"}, "notes_on_the_results": {"notes": ["A vibration at Γ is imaginary, at 98i cm⁻¹, so in r²SCAN the crystal would distort, unless zero-point motion or heat holds it. The values are for the structure as it stands."]}, "run_times": {"this_property": ["r²SCAN DFPT Raman tensors and χ⁽²⁾ with their ground state (7 atoms, 36 k-points, 252-point k-mesh for the density and further k-points of its own for the field's response): 32 s on 16 vCPUs (AMD EPYC)."]}}